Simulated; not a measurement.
{"formula": "Sr2MnScO6", "space_group": "Fm-3m", "property": "magnetic moments under pressure", "method": {"name": "r²SCAN+U (U = 1.7 eV on Mn), from cells of slightly less and more volume with the shape and atoms relaxed, at 0 K", "program": "dft", "known_error": "In our tests of r²SCAN on three strongly magnetic metals, the net moment's fall with pressure was within 12% of the measured one in two of them, but three times too small in YFe₂, and in 29 crystals whose d ln m/d ln V was 1 or more, another meta-GGA found no magnetic order in half, and typically differed by a factor of two in the rest."}, "notes": ["The remaining notes are on the crystal's structure and ground state.", "r²SCAN+U can choose the wrong magnetic order, or give one to a crystal that really has none."], "caution": "The crystal's structure or ground state is in some doubt; see the notes after the results.", "values": {"log_moment_slope_with_log_volume": 0.18, "hydrostatic_bulk_modulus_GPa": 162}, "structure": {"cell": {"a": 7.88}, "sites": [["Sr", "8c", 0.25, 0.25, 0.25], ["Mn", "4a", 0, 0, 0], ["Sc", "4b", 0.5, 0.5, 0.5], ["O", "24e", 0.2388, 0, 0]], "relaxed_in": "r²SCAN+U (U = 1.7 eV on Mn)", "starting_structure": "a calculated one from the Alexandria database"}, "ground_state": {"method": "r²SCAN+U", "program": "dft", "energy_above_hull_meV_per_atom": 22, "magnetic_order": "ferromagnetic"}, "notes_on_the_results": {"notes": ["With 2% less and more volume (steps of 0.02 in ln V), and the shape and atoms relaxed, in the same magnetic order, the pressure changes by +3.38 and −3.10 GPa, which is a bulk modulus of 162 GPa.", "The integral of the spin density's size, which is 0.42 μB per atom, changes by −0.34% when squeezed and by +0.37% when stretched, so d ln m/d ln V is 0.18. The net moment doesn't change.", "The remaining notes are on the crystal's structure and ground state.", "The Mn ions lie on a symmetry axis and, by a rough count from the net moment, may have their d level partly filled. Uniform strains that split it led to no clearly lower state, but no run started from a Jahn–Teller distortion that alternates from ion to ion. So r²SCAN+U could have missed a gap that needs such a distortion, or an order of the orbitals or charges.", "The crystal comes out as a metal with its U, which suits insulators: a U favours moments, and an order of charges or orbitals that would open a gap can be missed."]}, "run_times": {"this_property": ["r²SCAN+U relaxation in a fixed cell, 3 runs (10 atoms, 9×9×9 k-mesh, spin-polarised): from 6 s (1 step) to 11 s (3 steps) on 16 vCPUs (AMD EPYC), summing to 25 s."]}}